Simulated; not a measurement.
{"formula": "Ag(C6H4N2)2(NO3)", "space_group": "C2", "property": "band gap", "method": {"name": "HSE06, without phonons or spin–orbit coupling, but for the values that name the coupling", "program": "dft", "known_error": "In our tests on 80 compounds of Cu or Ag, HSE06 missed the measured gap by 0.35 eV on average, and was usually too narrow."}, "notes": ["Coordinates of k are in the reciprocal axes of the conventional cell."], "structure": {"cell": {"a": 27.087, "b": 6.385, "c": 3.535, "beta": 94.25}, "sites": [["Ag", "2a", 0, -0.0046, 0], ["C", "4c", 0.096, 0.2566, 0.0374], ["C", "4c", 0.1107, 0.9201, 0.8397], ["C", "4c", 0.1449, 0.3141, 0.0059], ["C", "4c", 0.1604, 0.9677, 0.7965], ["C", "4c", 0.178, 0.1696, 0.88], ["C", "4c", 0.1917, 0.8086, 0.667], ["O", "2b", 0, 0.3635, 0.5], ["O", "4c", 0.0347, 0.6582, 0.3624], ["N", "2b", 0, 0.559, 0.5], ["N", "4c", 0.0792, 0.0626, 0.9554], ["N", "4c", 0.2159, 0.6745, 0.5613], ["H", "4c", 0.0691, 0.3664, 0.1348], ["H", "4c", 0.0957, 0.7659, 0.7727], ["H", "4c", 0.1571, 0.4707, 0.0823], ["H", "4c", 0.2162, 0.2091, 0.8445]], "relaxed_in": "r²SCAN+rVV10", "starting_structure": "a measured one from the Crystallography Open Database"}, "values": {"band_gap_eV": 3.12, "gap_type": "direct", "valence_top_at": "zone-boundary point k = (1, 0, −0.5)", "conduction_bottom_at": "zone-boundary point k = (1, 0, −0.5)", "least_direct_gap_eV": 3.12, "band_gap_with_spin_orbit_eV": 3.1}, "ground_state": {"method": "r²SCAN+rVV10", "program": "dft", "energy_above_hull_meV_per_atom": 428, "band_gap_eV": 1.87, "magnetic_order": "none"}, "notes_on_the_results": {"notes": ["The gap with spin–orbit coupling is HSE06's, less the 0.02 eV that the coupling takes from the gap in r²SCAN on this structure.", "The remaining notes are on the crystal's structure and ground state.", "Its volume ends 8% smaller than in the measured structure from which it began. The calculation leaves out thermal and zero-point expansion."]}, "run_times": {"this_property": ["HSE06 single point with band energies (29 atoms, 49 k-points, bands at 5 k-points): 32 s on 16 vCPUs (AMD EPYC).", "r²SCAN single point (29 atoms, 40 k-points): 14 s on 4 vCPUs (AMD EPYC).", "r²SCAN single point (29 atoms, 128 k-points): 12 s on 16 vCPUs (AMD EPYC).", "r²SCAN single point with band energies, 3 runs (29 atoms, 40 k-points): from 9 s (bands at 31 k-points) to 12 s (bands at 66 k-points) on 16 vCPUs (AMD EPYC), summing to 30 s.", "r²SCAN+SOC single point with band energies (29 atoms, 40 k-points, with a search for the band edges over many further k-points): 63 s on 16 vCPUs (AMD EPYC).", "Together these used 37 vCPU-minutes.", "Of these, the runs added for a study of the band edges with spin–orbit coupling (methods run: r²SCAN, r²SCAN+SOC) used 29 vCPU-minutes.", "A calculation may also rest on runs that weren't added for it."]}}